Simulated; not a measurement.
{"material": "amorphous SiO₂/largely crystalline HfO₂ with an oxide layer of 75% Al and 25% Ce", "family": "dipole layers between amorphous silica and largely crystalline hafnia", "design": {"dopant": "Al", "codopant": "Ce", "share": 25}, "added_cations_1e14_per_cm2": {"Al": 5.44, "Ce": 1.81}, "method": "Learned potentials made this structure. NEP89 quenched the two films, and PET-MAD relaxed them, and then, with every mass set to 25 u, melted the middle of the stack at 5000 K, held it at 3200 K for 4.5 ps, cooled it to 1400 K in 9 ps and then to 100 K, and relaxed it. r²SCAN at 500 eV (PAW, Γ point, dipole correction) then relaxed it for up to 12 steps, towards 0.12 eV/Å. Atoms tagged 0 stayed where the potentials put them, and those tagged 2 moved as one body. The undoped stacks' and crystalline oxides' values were calculated beforehand in the DFT code, with the same PAW files. A threshold shift is the vacuum step of a blank, which is the same stack with a layer of HfO₂, less this stack's.", "check_against_measurements": "This method missed its check: for six elements, differences between mean shifts were 0.32 V off, where 0.25 was allowed and predicting no change gives 0.44. That supports a large change's direction, and not its size. The other quantities are unchecked. Measured with Al alone, in other stacks: +40 mV for each 10¹⁴/cm² (Suarez-Segovia et al., IEEE Electron Device Letters), and +0.12 V for 0.56 nm of its oxide (Zheng et al., IEEE Transactions on Electron Devices, 2022). No measured shift was compared for Ce.", "limits": "There is no silicon channel, gate metal or fixed charge, and the layer was put at the interface by hand. The potentials have no explicit long-range electrostatics. PET-MAD's energies favour large dipoles more than r²SCAN's do, so it probably exaggerates differences between layers. The slab's free faces can set its gap. The melt's height is fixed by an assumed volume for each oxide, which the added thickness mostly repeats.", "note": "This is one small glass. Its step scatters from glass to glass by 0.6 to 1.2 V, depending on the layer, so only the mean of many is a prediction. A state's shares are as the DFT code divides it among the atoms, and another division would give other shares.", "zero_of_the_shifts": "The blank only adds HfO₂ to HfO₂, which should shift nothing, yet its vacuum step lies 0.26 ± 0.05 V from that of the stack with no layer, for an unknown cause. So the zero of these shifts is unsure by about that much, and those from the blank were mostly more negative than the measured ones. This layer's mean shift is negative from the blank and positive from the stack with no layer, so the calculation doesn't show which way it moves a threshold.", "threshold_shift_of_all_cells_V": {"mean": -0.021, "standard_error": 0.073, "cells": 122, "mean_from_the_stack_with_no_layer": 0.248}, "r2SCAN": {"vacuum_step_hafnia_less_silica_eV": -1.426, "slab_gap_eV": 1.824, "highest_filled_state_shares": {"O": 0.92, "Si": 0.02, "Hf": 0.03, "Ce": 0.02, "Al": 0.01}, "lowest_empty_state_shares": {"O": 0.03, "Si": 0.0, "Hf": 0.0, "Ce": 0.97, "Al": 0.0}, "threshold_shift_V": 0.428, "largest_force_left_eV_per_angstrom": 0.701, "dopants": {"Al": {"effective_coordination_number": 4.01, "oxygen_bond_angstrom": 1.783, "share_of_its_oxygens_on_Si": 0.45, "share_of_its_oxygens_on_Hf": 0.45}, "Ce": {"effective_coordination_number": 4.19, "oxygen_bond_angstrom": 2.194, "share_of_its_oxygens_on_Si": 0.22, "share_of_its_oxygens_on_Hf": 0.67}}, "Si_O_Si_bridges": 40, "oxygens_on_one_Si": 16, "O_O_bonds": 0}, "structure_from_the_learned_potentials": {"cell_angstrom": [10.5, 10.5, 29.0], "elements": "O O Si Si Si Si O Si O O O Si O O O O O O O O Si Si Si Si O O O O O O O Si O O O O O O Si O Si O O O Si Si Si Si O O Si Si Si O O O Si O O O O O O Si Si Si O O O O O O Hf O O O Hf O Hf O O Hf Hf O Hf O O O O Hf O Hf Hf O O O O O O O O O O O O O O O O Hf O O Hf Hf O Hf O O O O Hf Hf Hf O Hf Hf Hf Hf O O O O O O Hf O O O O Hf Hf O O Hf Ce O Al O O O Al O O O O O Ce O O O O Al Al Al Al", "tags": "010000111110011101010010010000100010011011011011111011111011000100110000112111222221222122211122112221212111111212222112121212211211222112112121111111111111111111111", "positions_angstrom": [[1.488, 1.186, 7.069], [4.007, 1.343, 10.312], [5.208, 3.607, 6.413], [2.001, 6.512, 8.634], [0.108, 1.765, 7.764], [2.524, 10.424, 6.843], [10.166, 1.758, 11.891], [2.45, 8.754, 18.201], [3.452, 5.366, 17.878], [1.955, 8.303, 12.383], [5.652, 9.586, 15.661], [10.142, 4.735, 8.063], [2.964, 9.984, 8.362], [9.172, 8.039, 19.448], [4.541, 9.411, 10.246], [8.049, 9.602, 14.235], [0.076, 7.246, 5.27], [7.974, 1.178, 13.02], [6.92, 10.474, 6.282], [5.574, 9.927, 12.74], [5.449, 0.636, 6.616], [6.545, 5.991, 6.555], [4.61, 5.886, 11.837], [3.738, 6.014, 6.278], [5.057, 3.62, 8.03], [6.786, 3.895, 9.854], [7.717, 6.801, 5.799], [5.443, 2.107, 5.936], [2.614, 6.814, 5.445], [1.752, 9.341, 5.911], [2.27, 7.115, 10.079], [5.653, 4.68, 9.093], [9.348, 0.839, 7.254], [1.266, 7.563, 7.638], [9.383, 8.401, 10.656], [9.539, 5.99, 7.243], [3.376, 6.123, 7.863], [5.03, 7.428, 11.925], [8.152, 4.429, 10.504], [9.103, 8.836, 6.384], [5.477, 8.933, 11.485], [0.246, 1.789, 9.342], [10.342, 3.314, 7.283], [1.122, 10.377, 10.897], [8.605, 1.575, 11.594], [9.23, 7.217, 6.199], [3.351, 1.626, 11.795], [8.593, 8.102, 14.662], [4.754, 5.307, 10.306], [9.253, 4.385, 9.352], [0.808, 1.463, 10.799], [4.172, 0.146, 9.241], [1.86, 6.867, 11.632], [4.174, 2.618, 12.736], [8.173, 5.781, 11.338], [0.431, 6.18, 11.79], [1.524, 9.864, 12.416], [7.96, 9.428, 8.479], [2.01, 2.41, 11.262], [8.341, 0.475, 10.468], [6.523, 4.466, 5.987], [3.907, 4.44, 5.85], [3.986, 0.092, 6.096], [8.212, 9.357, 10.092], [1.427, 7.761, 6.021], [8.323, 10.082, 7.052], [5.172, 4.981, 13.081], [2.991, 5.808, 12.22], [5.176, 6.732, 6.088], [1.083, 5.178, 8.674], [6.45, 5.825, 8.205], [5.37, 0.556, 8.235], [7.401, 1.22, 19.22], [1.309, 3.739, 13.84], [7.475, 4.164, 21.908], [0.344, 3.506, 16.842], [5.706, 8.738, 17.336], [9.234, 5.588, 20.037], [7.476, 7.945, 23.287], [0.48, 6.698, 21.706], [3.976, 4.17, 21.918], [5.726, 5.281, 22.191], [3.974, 7.948, 23.293], [0.805, 8.83, 18.339], [5.726, 0.037, 22.2], [0.476, 4.169, 21.917], [9.225, 1.399, 23.68], [10.418, 0.652, 17.753], [2.225, 1.404, 23.687], [3.975, 2.7, 23.311], [5.726, 1.401, 23.678], [0.464, 7.064, 19.648], [7.336, 6.78, 19.544], [2.169, 0.237, 20.109], [2.226, 9.096, 23.724], [2.226, 3.849, 23.73], [9.37, 1.487, 15.283], [7.461, 7.718, 17.608], [9.222, 3.844, 23.729], [0.478, 9.423, 21.908], [3.968, 1.451, 21.724], [9.19, 0.498, 20.02], [2.224, 6.654, 23.671], [5.755, 0.373, 20.085], [7.474, 1.446, 21.722], [2.561, 2.376, 18.784], [6.122, 1.585, 14.91], [5.738, 5.432, 20.154], [5.195, 6.854, 16.579], [0.559, 1.365, 19.588], [3.682, 9.881, 18.184], [3.964, 6.699, 21.707], [9.286, 9.244, 17.783], [0.478, 7.946, 23.292], [5.728, 9.092, 23.719], [2.226, 0.042, 22.205], [7.476, 9.419, 21.901], [3.814, 3.102, 15.622], [2.552, 7.814, 19.553], [3.974, 9.424, 21.908], [3.282, 4.056, 14.016], [0.475, 2.699, 23.312], [3.975, 1.032, 19.349], [9.227, 6.649, 23.659], [9.296, 4.501, 18.234], [9.226, 5.28, 22.191], [2.225, 5.286, 22.196], [4.056, 6.349, 19.626], [5.469, 7.8, 19.278], [5.729, 3.846, 23.73], [8.47, 2.574, 17.99], [7.467, 10.236, 17.959], [5.724, 6.652, 23.658], [0.477, 1.451, 21.725], [7.476, 2.697, 23.308], [2.204, 5.292, 20.088], [9.051, 5.392, 16.385], [9.224, 9.09, 23.717], [7.333, 7.142, 14.896], [7.024, 5.847, 16.331], [9.227, 0.036, 22.2], [9.466, 7.351, 13.53], [7.474, 6.693, 21.704], [1.839, 4.167, 18.311], [0.041, 5.009, 14.728], [0.512, 5.804, 18.133], [9.374, 7.015, 11.767], [0.2, 3.307, 19.374], [9.491, 8.476, 15.994], [0.301, 10.116, 13.438], [9.339, 0.38, 14.004], [5.401, 1.887, 17.985], [8.588, 4.262, 14.008], [2.838, 0.325, 12.67], [7.38, 5.221, 18.286], [2.59, 5.64, 15.159], [6.87, 3.331, 13.684], [8.172, 3.132, 11.523], [2.816, 7.957, 16.871], [6.933, 8.748, 10.829], [6.315, 4.025, 15.845], [5.346, 2.525, 16.282], [3.477, 6.423, 16.416], [6.316, 10.383, 14.252], [9.814, 2.014, 16.804]]}, "structure_after_r2SCAN": {"cell_angstrom": [10.5, 10.5, 29.0], "elements": "O O Si Si Si Si O Si O O O Si O O O O O O O O Si Si Si Si O O O O O O O Si O O O O O O Si O Si O O O Si Si Si Si O O Si Si Si O O O Si O O O O O O Si Si Si O O O O O O Hf O O O Hf O Hf O O Hf Hf O Hf O O O O Hf O Hf Hf O O O O O O O O O O O O O O O O Hf O O Hf Hf O Hf O O O O Hf Hf Hf O Hf Hf Hf Hf O O O O O O Hf O O O O Hf Hf O O Hf Ce O Al O O O Al O O O O O Ce O O O O Al Al Al Al", "tags": "010000111110011101010010010000100010011011011011111011111011000100110000112111222221222122211122112221212111111212222112121212211211222112112121111111111111111111111", "positions_angstrom": [[1.488, 1.186, 7.069], [3.809, 1.414, 10.194], [5.208, 3.607, 6.413], [2.001, 6.512, 8.634], [0.108, 1.765, 7.764], [2.524, 10.424, 6.843], [9.836, 1.102, 11.98], [2.463, 9.002, 17.907], [3.497, 5.624, 17.554], [2.09, 8.156, 12.473], [6.012, 9.885, 15.436], [10.142, 4.735, 8.063], [2.964, 9.984, 8.362], [9.196, 8.22, 19.156], [4.545, 9.469, 10.268], [8.346, 9.867, 13.807], [0.076, 7.246, 5.27], [7.395, 1.398, 12.816], [6.92, 10.474, 6.282], [5.708, 9.906, 12.665], [5.449, 0.636, 6.616], [6.545, 5.991, 6.555], [4.579, 5.897, 11.762], [3.738, 6.014, 6.278], [5.057, 3.62, 8.03], [6.715, 3.92, 10.029], [7.717, 6.801, 5.799], [5.443, 2.107, 5.936], [2.614, 6.814, 5.445], [1.752, 9.341, 5.911], [2.274, 7.154, 10.06], [5.653, 4.68, 9.093], [9.348, 0.839, 7.254], [1.266, 7.563, 7.638], [9.33, 8.478, 10.65], [9.539, 5.99, 7.243], [3.376, 6.123, 7.863], [4.895, 7.451, 11.931], [8.179, 4.437, 10.494], [9.103, 8.836, 6.384], [5.474, 8.902, 11.467], [0.128, 1.601, 9.389], [10.342, 3.314, 7.283], [1.155, 10.12, 10.962], [8.294, 1.509, 11.505], [9.23, 7.217, 6.199], [3.211, 1.603, 11.713], [8.694, 8.382, 14.409], [4.716, 5.377, 10.224], [9.154, 4.419, 9.251], [0.607, 1.125, 10.848], [4.172, 0.146, 9.241], [1.877, 6.82, 11.589], [3.941, 2.677, 12.619], [8.198, 5.792, 11.319], [0.422, 6.191, 11.7], [1.765, 9.732, 12.461], [7.96, 9.428, 8.479], [1.682, 2.15, 11.432], [7.946, 0.439, 10.399], [6.523, 4.466, 5.987], [3.907, 4.44, 5.85], [3.986, 0.092, 6.096], [8.077, 9.306, 10.068], [1.427, 7.761, 6.021], [8.323, 10.082, 7.052], [5.176, 4.993, 12.971], [2.963, 5.7, 12.109], [5.176, 6.732, 6.088], [1.083, 5.178, 8.674], [6.45, 5.825, 8.205], [5.37, 0.556, 8.235], [7.377, 1.475, 18.929], [1.302, 3.886, 13.738], [7.483, 4.343, 21.575], [0.343, 3.729, 16.495], [5.727, 9.055, 17.076], [9.277, 5.766, 19.713], [7.484, 8.124, 22.954], [0.488, 6.877, 21.372], [3.983, 4.348, 21.584], [5.734, 5.459, 21.858], [3.981, 8.126, 22.96], [0.82, 9.077, 18.073], [5.734, 0.215, 21.866], [0.483, 4.348, 21.584], [9.233, 1.578, 23.346], [10.422, 0.905, 17.395], [2.232, 1.582, 23.354], [3.983, 2.878, 22.978], [5.733, 1.58, 23.344], [0.506, 7.243, 19.316], [7.353, 6.99, 19.237], [2.178, 0.427, 19.774], [2.233, 9.275, 23.391], [2.233, 4.027, 23.397], [9.402, 1.768, 14.82], [7.449, 7.949, 17.325], [9.23, 4.023, 23.396], [0.486, 9.602, 21.574], [3.976, 1.629, 21.391], [9.208, 0.693, 19.677], [2.232, 6.832, 23.337], [5.766, 0.534, 19.774], [7.482, 1.625, 21.389], [2.571, 2.597, 18.524], [6.086, 1.899, 14.835], [5.747, 5.604, 19.827], [5.208, 7.184, 16.223], [0.577, 1.592, 19.249], [3.728, 10.111, 17.881], [3.971, 6.878, 21.374], [9.305, 9.518, 17.574], [0.485, 8.125, 22.959], [5.735, 9.271, 23.386], [2.233, 0.221, 21.872], [7.483, 9.598, 21.568], [3.746, 3.345, 15.629], [2.577, 8.023, 19.23], [3.981, 9.602, 21.574], [3.255, 4.128, 13.904], [0.483, 2.878, 22.978], [3.987, 1.261, 19.103], [9.234, 6.828, 23.326], [9.315, 4.711, 17.909], [9.233, 5.458, 21.858], [2.233, 5.465, 21.863], [4.085, 6.559, 19.308], [5.497, 7.999, 18.996], [5.736, 4.024, 23.397], [8.482, 2.781, 17.614], [7.466, 10.465, 17.724], [5.731, 6.831, 23.324], [0.485, 1.63, 21.391], [7.483, 2.876, 22.974], [2.223, 5.487, 19.749], [9.08, 5.709, 16.119], [9.232, 9.268, 23.384], [7.391, 7.453, 14.553], [7.06, 6.214, 16.051], [9.235, 0.215, 21.867], [9.619, 7.503, 13.408], [7.481, 6.871, 21.37], [1.897, 4.372, 17.94], [0.143, 5.31, 14.561], [0.562, 6.001, 17.787], [9.383, 7.061, 11.696], [0.231, 3.523, 19.015], [9.498, 8.768, 15.782], [0.744, 10.126, 13.618], [9.759, 0.493, 13.73], [5.481, 2.188, 17.842], [8.721, 4.492, 13.853], [3.074, 0.193, 12.522], [7.403, 5.454, 17.978], [2.581, 5.843, 14.92], [6.997, 3.557, 13.625], [8.523, 3.114, 11.39], [2.798, 8.21, 16.566], [6.843, 8.525, 10.706], [6.314, 4.351, 15.651], [5.358, 2.859, 16.164], [3.505, 6.697, 16.111], [6.502, 10.736, 13.985], [9.809, 2.236, 16.404]]}, "run_times": ["melt and quench of 2 cells with the learned potential PET-MAD, 64 runs (165 atoms): 2,062 to 5,563 s each on 4 vCPUs (AMD EPYC, Intel Xeon).", "r²SCAN relaxation, 128 runs (165 atoms): 349 to 7,947 s each on 16 vCPUs (AMD EPYC, Intel Xeon).", "HSE06 single point, 4 runs (165 atoms): 695 to 924 s each on 16 vCPUs (AMD EPYC)."]}